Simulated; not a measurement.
{"formula": "Mg3Pd7", "space_group": "C2/m", "property": "relaxed structure and formation energy", "method": {"name": "r²SCAN", "program": "dft", "known_error": "On alloys and other crystals with few anions or none in our tests, it missed measured formation enthalpies by 0.05 eV per atom and volumes by 1.5% on average. Its competing phases and elements may have used any of our builds. Put on one zero, their energies agreed within 0.13 meV per atom in nine of ten, but about one magnetic run in fifty ended in another state."}, "notes": ["A learned potential took the relaxation's first steps, and DFT finished it. No distortion of lower symmetry was looked for, except any that an order of spins or orbitals brings, so the crystal may be unstable against one.", "The hull is built from a list of measured and predicted phases of these elements, in the same method. Most of those were relaxed by a learned potential and then loosely by DFT, which in a few left the potential's cell as it was.", "In our tests the cohesive energies of 22 transition metals missed by 0.4 eV per atom on average, and a compound carries its elements' errors in proportion.", "The states at the Fermi level are averaged over about 0.1 eV.", "A label such as Mg1 counts that element's sites, in the structure's order.", "The formation energy is relative to hcp Mg and fcc Pd (ferromagnetic in r²SCAN, unlike the real metal; the moments lower that metal by about 10 meV per Pd atom).", "Our list of phases has no other structure of this formula, so none was compared."], "values": {"formation_energy_eV_per_atom": -0.532, "energy_above_hull_meV_per_atom": 9, "cohesive_energy_eV_per_atom": 3.91, "band_gap_eV": 0.0, "states_at_fermi_level_per_eV_per_atom": 0.59, "unenhanced_sommerfeld_coefficient_mJ_per_K2_per_mol_of_atoms": 1.39, "density_g_per_cm3": 8.89, "volume_Å3_per_atom": 15.28, "magnetic_order": "none", "dimensions_of_bonding": 3, "is_polar": false, "nearest_neighbours_Å": {"Mg–Pd": 2.65, "Pd–Pd": 2.75}, "neighbours": {"Mg1": "12 Pd at 2.76 to 2.84 Å [cuboctahedron]", "Mg2": "10 Pd at 2.65 to 2.80 Å and 2 Mg at 3.09 Å [cuboctahedron]", "Pd1": "4 Mg (2 at 2.65 and 2 at 2.76 Å) and 8 Pd (4 at 2.80 and 4 at 2.84 Å) [cuboctahedron]", "Pd2": "5 Mg at 2.69 to 2.80 Å and 7 Pd at 2.75 to 2.92 Å [cuboctahedron]", "Pd3": "5 Mg (2 at 2.71, 1 at 2.79 and 2 at 2.84 Å) and 7 Pd at 2.75 to 2.84 Å [cuboctahedron]", "Pd4": "8 Pd at 2.75 to 2.80 Å and 4 Mg at 2.79 Å [cuboctahedron]"}, "lowest_mixture_of_other_formulas": [{"formula": "MgPd2", "space_group": "Pnma", "share_of_atoms": 0.6, "formation_energy_eV_per_atom": -0.587, "structure_is_from": "the Materials Project"}, {"formula": "MgPd3", "space_group": "I4/mmm", "share_of_atoms": 0.4, "formation_energy_eV_per_atom": -0.471, "structure_is_from": "the Materials Project"}], "energy_above_that_mixture_meV_per_atom": 9}, "structure": {"cell": {"a": 14.183, "b": 4.042, "c": 5.519, "beta": 104.95}, "sites": [["Mg", "2a", 0, 0, 0], ["Mg", "4i", 0.1932, 0, 0.6209], ["Pd", "2c", 0, 0, 0.5], ["Pd", "4i", 0.2028, 0, 0.1199], ["Pd", "4i", 0.3947, 0, 0.6818], ["Pd", "4i", 0.4017, 0, 0.1837]], "relaxed_in": "r²SCAN", "before_relaxation": {"source": "a calculated one from the Alexandria database", "space_group": "C2/m", "cell": {"a": 14.291, "b": 4.076, "c": 5.581, "beta": 104.6}, "sites": [["Mg", "2a", 0, 0, 0], ["Mg", "4i", 0.1931, 0, 0.6218], ["Pd", "2c", 0, 0, 0.5], ["Pd", "4i", 0.2028, 0, 0.1198], ["Pd", "4i", 0.3945, 0, 0.6816], ["Pd", "4i", 0.402, 0, 0.1833]]}}, "notes_on_the_results": {"notes": ["The relaxed crystal is itself among the listed phases, one from Alexandria.", "No lower state came from starting with parallel spins."]}, "run_times": {"relaxation_and_ground_state": ["The learned potential PET-MAD, first guess at the structure, which DFT may not use (10 atoms): 16 s on 4 vCPUs (AMD EPYC).", "r²SCAN single point, 2 runs (10 atoms): 12 s (200 k-points, light settings) and 17 s (72 k-points, spin-polarised) on 4 vCPUs (AMD EPYC).", "r²SCAN single point, 3 runs (10 atoms): from 7 s (200 k-points, spin-polarised, light settings) to 11 s (576 k-points) on 16 vCPUs (AMD EPYC), summing to 26 s.", "r²SCAN relaxation (10 atoms, 240 k-points, 6 steps): 11 s on 16 vCPUs (AMD EPYC).", "r²SCAN single point with band energies (10 atoms, 315 k-points, bands at 404 k-points): 16 s on 16 vCPUs (AMD EPYC).", "Together these used 17 vCPU-minutes."]}}